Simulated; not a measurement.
{"formula": "NiZn", "space_group": "C2/m", "property": "electric field gradients and quadrupole couplings", "method": {"name": "r²SCAN", "program": "our DFT code", "known_error": "In our tests on 74 crystals, 83 quadrupole couplings of various elements lay typically 10% from the measured ones, and within 25% four times in five, though small ones can be far off."}, "notes": ["The gradients are for atoms at rest. Vzz is the tensor's principal value of largest size. A coupling is the size of eQVzz/h, for the isotope's tabulated quadrupole moment Q (Stone, IAEA, INDC(NDS)-0833, 2021).", "The gradient at Ni is less sure than the known error says. In our repeats of gradients over 0.3 × 10²¹ V/m² that passed our other checks, our DFT code's and VASP's sizes differed by over a quarter at 17 of 48 sites of Ni and 12 of 44 of Ir, against 4% of all others."], "caution": "Some of these results are doubtful; see the notes after them.", "structure": {"cell": {"a": 9.041, "b": 2.621, "c": 4.241, "beta": 111.72}, "sites": [["Ni", "4i", 0.1285, 0, 0.3119], ["Zn", "4i", 0.3807, 0, 0.1936]], "relaxed_in": "r²SCAN", "starting_structure": "a calculated one from the Alexandria database"}, "values": {"sites": {"Ni": {"Vzz_1e21_V_per_m2": 1.82, "asymmetry": 0.15, "isotope": "61Ni", "quadrupole_coupling_size_MHz": 7.13, "highest_NQR_line_MHz": 3.58}, "Zn": {"Vzz_1e21_V_per_m2": -3.22, "asymmetry": 0.1, "Vzz_axis": "at 62° to its shortest bond (to Ni)", "isotope": "67Zn", "quadrupole_coupling_size_MHz": 9.51, "highest_NQR_line_MHz": 2.85}}}, "ground_state": {"method": "r²SCAN", "program": "our DFT code", "energy_above_hull_meV_per_atom": 68, "magnetic_order": "none"}, "notes_on_the_results": {"notes": ["At Ni, a coarser mesh of k-points may change the gradient by up to a quarter, or by 0.04 × 10²¹ V/m² where it is small.", "The remaining notes are on the crystal's structure and ground state.", "The crystal lies 68 meV per atom above another structure of this formula, a measured one (COD 1538139) in space group P4/mmm."]}, "run_times": {"this_property": ["Our DFT code, r²SCAN single point with electric field gradients, 2 runs (4 atoms): 32 s (9,216 k-points) and 77 s (24,696 k-points) on 16 vCPUs (Intel Xeon)."]}}